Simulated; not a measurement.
{"formula": "NaAgHgBr4", "space_group": "Imma", "property": "effective masses", "method": {"name": "r²SCAN+rVV10 without spin–orbit coupling or phonons, as the bare bands' conductivity masses, averaged over each edge's carriers at 300 K", "program": "The DFT code and BoltzTraP2 26.3.1"}, "notes": ["A carrier's mass is the harmonic mean over directions.", "The distance to the next band is the least at one k-point, among the states within 0.1 eV of the edge.", "Spin–orbit coupling on its heavy atoms can change the masses markedly.", "The remaining notes are on the crystal's structure and ground state.", "r²SCAN+rVV10 puts Cu's and Ag's filled d levels too high, so such a compound's gap is typically 1 to 2 eV too narrow, and can close."], "caution": "Some of these results are doubtful; see the notes after them.", "structure": {"cell": {"a": 8.292, "b": 8.41, "c": 11.608}, "sites": [["Na", "4a", 0, 0, 0], ["Ag", "4c", 0.25, 0.25, 0.25], ["Hg", "4e", 0, 0.25, 0.6276], ["Br", "8h", 0, 0.0157, 0.2505], ["Br", "8i", 0.2403, 0.25, 0.0068]], "relaxed_in": "r²SCAN+rVV10", "starting_structure": "a calculated one from the Alexandria database"}, "values": {"electron_mass_mₑ": 0.27, "electron_masses_by_direction_mₑ": {"along b": 0.26, "along c": 0.27, "along a": 0.29}, "electron_density_of_states_mass_mₑ": 0.26, "effective_density_of_conduction_states_at_300_K_per_cm3": 3.4e+18, "conduction_bottom_at": "Γ", "distance_to_the_next_conduction_band_eV": 0.38, "hole_mass_mₑ": 2.3, "hole_masses_by_direction_mₑ": {"along c": 1.8, "along a": 1.8, "along b": 4.7}, "hole_density_of_states_mass_mₑ": 6.7, "effective_density_of_valence_states_at_300_K_per_cm3": 4.3e+20, "valence_top_at": "Γ", "distance_to_the_next_valence_band_eV": 0.0}, "ground_state": {"method": "r²SCAN+rVV10", "program": "dft", "energy_above_hull_meV_per_atom": 31, "magnetic_order": "none"}, "notes_on_the_results": {"notes": ["The gap of these bands, 1.14 eV, is well under HSE06's with spin–orbit coupling, 1.92, so a light band's mass is probably too light."], "on_the_method": {"known_error": "These bands' gap is far from HSE06's, which our tests don't cover, and a light band's mass can then be off by a factor of two or more."}}, "run_times": {"this_property": ["r²SCAN+rVV10 single point with band energies, 6 runs (14 atoms, 3×3×3 k-mesh): from 6 s (bands at 27 k-points) to 25 s (bands at 261 k-points) on 16 vCPUs (Intel Xeon), summing to 1.8 min.", "BoltzTraP2, band interpolation and Boltzmann transport (14 atoms, 6 bands, 687 irreducible k-points): 11 s on 4 vCPUs (AMD EPYC).", "Together these used 30 vCPU-minutes."]}}